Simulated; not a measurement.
{"formula": "WFe2B4", "space_group": "Immm", "property": "Bader charges", "method": {"name": "r²SCAN, with Bader's analysis of the density", "program": "our DFT code", "known_error": "In our tests on over 100 crystals, our DFT code's and VASP's mean charges of an element differed by 0.01 e in the median, and by about 0.3 e at most, in perchlorates, where our DFT code's match a calculation with all the electrons."}, "notes": ["Sites are numbered by element in the order of the structure's list, and are given only where an element's atoms differ by 0.05 e or more.", "A Bader charge is not an oxidation state: in a salt it's usually smaller, and in an alloy it also counts how the atoms share the space.", "Our own script averages the atoms' charges, and gives any maximum of the density on a bond between two like atoms of a non-metal or metalloid to those atoms.", "Electrons between the atoms, as in an electride, count as an atom's unless the density has a maximum there.", "The values leave out spin–orbit coupling.", "The remaining notes are on the crystal's structure and ground state.", "r²SCAN puts the magnetic metals Cr, Fe and Co too low in energy beside many of their compounds, so one that has been made can seem unstable, most of all where that element is among its competing phases.", "r²SCAN can give a metal moments that are too large, or that the real one lacks, and can choose the wrong order."], "caution": "The crystal's structure or ground state is in some doubt; see the notes after the results.", "structure": {"cell": {"a": 2.967, "b": 3.11, "c": 12.685}, "sites": [["W", "2a", 0, 0, 0], ["Fe", "4j", 0.5, 0, 0.184], ["B", "4i", 0, 0, 0.4271], ["B", "4j", 0.5, 0, 0.35]], "relaxed_in": "r²SCAN", "starting_structure": "a calculated one, made by putting other elements into a structure from the Materials Project or the Crystallography Open Database and relaxing it with the learned potential PET-OMat"}, "values": {"mean_charges_e": {"W": 1.21, "Fe": 0.52, "B": -0.56}, "charges_of_unlike_sites_e": {"B1": -0.72, "B2": -0.41}, "mean_basin_volumes_Å3": {"W": 11.3, "Fe": 9.0, "B": 7.3}}, "ground_state": {"method": "r²SCAN", "program": "our DFT code", "energy_above_hull_meV_per_atom": 56, "magnetic_order": "antiferromagnetic"}, "notes_on_the_results": {"notes": ["The remaining notes are on the crystal's structure and ground state.", "In its magnetic order, a distortion strains the crystal by up to 0.2%, which is averaged out in the structure that is given."]}, "run_times": {"this_property": ["Our DFT code, r²SCAN single point with Bader charges (14 atoms, 864 k-points, spin-polarised): 45 s on 16 vCPUs (AMD EPYC)."]}}